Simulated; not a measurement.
{"formula": "Sr2Pd9Al16", "space_group": "Immm", "property": "electric field gradients and quadrupole couplings", "method": {"name": "r²SCAN", "program": "our DFT code", "known_error": "In our tests on 74 crystals, 83 quadrupole couplings of various elements lay typically 10% from the measured ones, and within 25% four times in five, though small ones can be far off."}, "notes": ["The gradients are for atoms at rest. Vzz is the tensor's principal value of largest size. A coupling is the size of eQVzz/h, for the isotope's tabulated quadrupole moment Q (Stone, IAEA, INDC(NDS)-0833, 2021). A site's number counts its element's sites in the structure's order."], "caution": "Some of these results are doubtful; see the notes after them.", "values": {"sites": {"Sr": {"Vzz_1e21_V_per_m2": -3.45, "asymmetry": 0.17, "isotope": "87Sr", "quadrupole_coupling_size_MHz": 25.4, "highest_NQR_line_MHz": 4.22}, "Pd1": {"Vzz_1e21_V_per_m2": 6.85, "asymmetry": 0.96, "isotope": "105Pd", "quadrupole_coupling_size_MHz": 109, "highest_NQR_line_MHz": 29.1}, "Pd2": {"Vzz_1e21_V_per_m2": 4.57, "asymmetry": 0.68, "isotope": "105Pd", "quadrupole_coupling_size_MHz": 73.0, "highest_NQR_line_MHz": 20.4}, "Pd3": {"Vzz_1e21_V_per_m2": -0.57, "asymmetry": 0.73, "isotope": "105Pd", "quadrupole_coupling_size_MHz": 9.09, "highest_NQR_line_MHz": 2.52}, "Pd4": {"Vzz_1e21_V_per_m2": -2.54, "asymmetry": 0.6, "isotope": "105Pd", "quadrupole_coupling_size_MHz": 40.5, "highest_NQR_line_MHz": 11.4}, "Al1": {"Vzz_1e21_V_per_m2": -1.18, "asymmetry": 0.74, "Vzz_axis": "along c", "isotope": "27Al", "quadrupole_coupling_size_MHz": 4.19, "highest_NQR_line_MHz": 1.16}, "Al2": {"Vzz_1e21_V_per_m2": 0.76, "asymmetry": 0.2, "Vzz_axis": "along b", "isotope": "27Al", "quadrupole_coupling_size_MHz": 2.7, "highest_NQR_line_MHz": 0.804}, "Al3": {"Vzz_1e21_V_per_m2": 1.72, "asymmetry": 0.49, "Vzz_axis": "at 55° to its shortest bond (to Pd)", "isotope": "27Al", "quadrupole_coupling_size_MHz": 6.1, "highest_NQR_line_MHz": 1.76}, "Al4": {"Vzz_1e21_V_per_m2": 2.38, "asymmetry": 0.15, "Vzz_axis": "at 56° to its shortest bond (to Pd)", "isotope": "27Al", "quadrupole_coupling_size_MHz": 8.44, "highest_NQR_line_MHz": 2.52}, "Al5": {"Vzz_1e21_V_per_m2": -1.0, "asymmetry": 0.22, "Vzz_axis": "towards a neighbouring Al", "isotope": "27Al", "quadrupole_coupling_size_MHz": 3.55, "highest_NQR_line_MHz": 1.06}}}, "structure": {"cell": {"a": 4.207, "b": 11.772, "c": 18.516}, "sites": [["Sr", "4i", 0, 0, 0.2304], ["Pd", "2a", 0, 0, 0], ["Pd", "4h", 0, 0.2647, 0.5], ["Pd", "4j", 0.5, 0, 0.3796], ["Pd", "8l", 0, 0.3123, 0.3417], ["Al", "4g", 0, 0.3821, 0], ["Al", "4j", 0.5, 0, 0.0833], ["Al", "8l", 0, 0.1197, 0.3959], ["Al", "8l", 0, 0.1722, 0.0804], ["Al", "8l", 0, 0.3029, 0.204]], "relaxed_in": "r²SCAN", "starting_structure": "a guess, made by putting other elements into another crystal's structure, and relaxing or resizing it with learned potentials"}, "ground_state": {"method": "r²SCAN", "program": "our DFT code", "energy_above_hull_meV_per_atom": 3, "magnetic_order": "none"}, "notes_on_the_results": {"notes": ["At Al2, a coarser mesh of k-points changes the gradient by 6%.", "By Löwdin's projections, Al1's p orbital along the axis of Vzz holds 0.76 electrons, and the two across it 0.70 each on average; Al3's p orbital along the axis of Vzz holds 0.66 electrons, and the two across it 0.75 each on average; Al4's p orbital along the axis of Vzz holds 0.63 electrons, and the two across it 0.77 each on average. These counts move charge from anions to cations, so they compare only between sites with like neighbours, and to about 0.03 electron. In our tests an imbalance of under 0.2 electron followed the gradient poorly.", "The gradient at Pd1, Pd2, Pd3 and Pd4 is what is left of large parts that cancel. In our repeats of gradients over 0.3 × 10²¹ V/m² that passed our other checks, our DFT code's and VASP's sizes differed by over a quarter at 3 of 36 sites of Pd and 12 of 55 of Pt.", "At Sr, Pd1, Pd2, Pd3 and Pd4, a coarser mesh of k-points may change the gradient by up to a quarter, or by 0.04 × 10²¹ V/m² where it is small.", "Where the asymmetry is near 1, Vzz's sign and axis say little."]}, "run_times": {"this_property": ["Our DFT code, r²SCAN single point with electric field gradients, 2 runs (27 atoms): 17 s (144 k-points) and 18 s (216 k-points) on 16 vCPUs (AMD EPYC).", "Our DFT code, r²SCAN single point (27 atoms, 216 k-points): 30 s on 16 vCPUs (AMD EPYC).", "Together these used 17 vCPU-minutes."]}}